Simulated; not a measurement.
{"formula": "Ca4Hf4O11", "space_group": "Pm", "property": "Pockels effect", "method": {"name": "r²SCAN perturbation theory for χ⁽²⁾, the Raman tensors, the Born charges and the vibrations at Γ, in a clamped cell at 0 K and at low optical frequency", "program": "The DFT code, with our own scripts for combining those by Veithen, Gonze and Ghosez's formula", "known_error": "In our tests on three crystals whose gaps in r²SCAN are under 1.5 eV, CdSe's r was 0.9 times the measured one, GaAs's 1.4 times, and CuCl's had the wrong sign."}, "notes": ["r is in Voigt's notation, with x, y and z along a, b and c. Symmetry gives the entries that aren't listed, and all change sign in the inverted crystal.", "Each largest value is over all polarisations of the light and directions of the field. The field's sense, which isn't given, is the one that makes r positive, and its parts' signs follow that.", "A field E changes the refractive index n by −n³rE/2.", "The electrons' and the ions' parts are given for the six largest entries only.", "The values leave out spin–orbit coupling."], "values": {"largest_r_pm_per_V": 8.83, "largest_n3r_pm_per_V": 109, "largest_n3r_over_the_permittivity_along_the_field_pm_per_V": 3.42, "of_the_largest_r": {"light_polarised": "at θ = 41° from z and φ = 180° from x", "field": "at θ = 55° from z and φ = 180° from x", "electrons_part_pm_per_V": -1.23, "ions_part_pm_per_V": 10.1, "clamped_permittivity_along_the_field": 31.7, "vibrations_that_give_most": [{"frequency_cm-1": 164, "part_pm_per_V": 4.38, "kinetic_energy": "53% on Ca, 30% on O and 17% on Hf"}, {"frequency_cm-1": 175, "part_pm_per_V": 2.01, "kinetic_energy": "52% on Hf, 34% on Ca and 15% on O"}, {"frequency_cm-1": 247, "part_pm_per_V": 2.0, "kinetic_energy": "60% on O, 23% on Hf and 17% on Ca"}]}, "r_pm_per_V": {"r31": 6.59, "r53": 5.15, "r11": 2.96, "r51": -2.2, "r13": -1.61, "r42": -1.39, "r33": 1.21, "r62": 0.81, "r21": 0.8, "r23": -0.14}, "electrons_parts_pm_per_V": {"r31": 1.22, "r53": 1.24, "r11": -1.58, "r51": 1.21, "r13": 1.31, "r42": 0.63}, "ions_parts_pm_per_V": {"r31": 5.37, "r53": 3.91, "r11": 4.53, "r51": -3.41, "r13": -2.92, "r42": -2.02}, "refractive_indices_for_light_polarised": {"at θ = 44° from z and φ = 0° from x": 2.228, "along b": 2.298, "at θ = 46° from z and φ = 180° from x": 2.309}}, "structure": {"cell": {"a": 5.575, "b": 7.962, "c": 5.728, "beta": 89.97}, "sites": [["Ca", "1a", 0, 0, 0], ["Ca", "1a", 0.4799, 0, 0.4953], ["Ca", "1b", 0.4967, 0.5, 0.5778], ["Ca", "1b", 0.9656, 0.5, 0.0968], ["Hf", "2c", 0.4896, 0.2503, 0.0442], ["Hf", "2c", 0.989, 0.2503, 0.547], ["O", "1a", 0.5932, 0, 0.0866], ["O", "1a", 0.8892, 0, 0.5868], ["O", "1b", 0.0859, 0.5, 0.5077], ["O", "2c", 0.1902, 0.1968, 0.2475], ["O", "2c", 0.293, 0.1988, 0.7482], ["O", "2c", 0.69, 0.2998, 0.344], ["O", "2c", 0.789, 0.3025, 0.8454]], "relaxed_in": "r²SCAN", "starting_structure": "a calculated one from the Open Quantum Materials Database"}, "ground_state": {"method": "r²SCAN", "program": "dft", "energy_above_hull_meV_per_atom": 68, "magnetic_order": "none"}, "notes_on_the_results": {"notes": ["The electrons' response keeps r²SCAN's own gap, which is about 1.1 eV on its k-mesh, though a mesh can miss the band edges. The cell is clamped, as above its acoustic resonances, so the part that a piezoelectric strain adds is left out.", "The product n³r is largest for about the same light and field as r.", "The ratio of n³r to the clamped permittivity along the field is largest for about the same light and field as r.", "The remaining notes are on the crystal's structure and ground state.", "At its size, the gap in r²SCAN is typically 20 to 40% too narrow, by our tests, and can be under half the real one."]}, "run_times": {"this_property": ["r²SCAN DFPT Raman tensors and χ⁽²⁾ with their ground state (19 atoms, 48 k-points, 336-point k-mesh for the density and further k-points of its own for the field's response): 12 min on 16 vCPUs (AMD EPYC).", "r²SCAN DFPT Γ-point phonons, permittivity and Born charges with their ground state (19 atoms, 96 k-points, further k-points of its own for the field's response): 16 s on one H100 GPU.", "Together these used 3.1 vCPU-hours and 16 s of an H100."]}}